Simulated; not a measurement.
{"formula": "CaInF5", "space_group": "Immm", "property": "effective masses", "method": {"name": "r²SCAN without spin–orbit coupling or phonons, as the bare bands' conductivity masses, averaged over each edge's carriers at 300 K", "program": "The DFT code and BoltzTraP2 26.3.1", "known_error": "In our tests against HSE06 with spin–orbit coupling, r²SCAN's mean masses were 8% off for the electrons of 12 semiconductors and 13% off for the holes of nine, which were mostly too light."}, "notes": ["A carrier's mass is the harmonic mean over directions.", "The distance to the next band is the least at one k-point, among the states within 0.1 eV of the edge.", "Coordinates of k are in the reciprocal axes of the conventional cell.", "The remaining notes are on the crystal's structure and ground state.", "The gap of a halide in r²SCAN is typically 25 to 35% too narrow, by our tests."], "structure": {"cell": {"a": 4.086, "b": 6.771, "c": 8.443}, "sites": [["Ca", "2a", 0, 0, 0], ["In", "2c", 0.5, 0.5, 0], ["F", "2d", 0.5, 0, 0.5], ["F", "4h", 0, 0.3082, 0.5], ["F", "4i", 0, 0, 0.2575]], "relaxed_in": "r²SCAN", "starting_structure": "a calculated one from the Alexandria database"}, "values": {"electron_mass_mₑ": 0.62, "electron_masses_by_direction_mₑ": {"along a": 0.58, "along b": 0.62, "along c": 0.67}, "electron_density_of_states_mass_mₑ": 0.61, "effective_density_of_conduction_states_at_300_K_per_cm3": 1.2e+19, "conduction_bottom_at": "Γ", "distance_to_the_next_conduction_band_eV": 3.1, "hole_mass_mₑ": 2.7, "hole_masses_by_direction_mₑ": {"along c": 1.8, "along b": 1.9, "along a": 26}, "hole_density_of_states_mass_mₑ": 7.6, "effective_density_of_valence_states_at_300_K_per_cm3": 5.3e+20, "valence_top_at": "zone-boundary point k = (0, 0.5, 0.5)", "distance_to_the_next_valence_band_eV": 0.03}, "ground_state": {"method": "r²SCAN", "program": "dft", "energy_above_hull_meV_per_atom": 65, "magnetic_order": "none"}, "notes_on_the_results": {"notes": ["The remaining notes are on the crystal's structure and ground state.", "Another structure of this formula, one built by analogy in space group P2_1/c, lies 33 meV per atom below the crystal."]}, "run_times": {"this_property": ["r²SCAN single point with band energies, 2 runs (7 atoms, 96 k-points): 7 s (bands at 171 k-points) and 9 s (bands at 98 k-points) on 4 vCPUs (AMD EPYC).", "r²SCAN single point with band energies, 3 runs (7 atoms, 96 k-points): from 5 s to 8 s (both of those: bands at 320 k-points) on 16 vCPUs (AMD EPYC), summing to 20 s.", "BoltzTraP2, band interpolation and Boltzmann transport (7 atoms, 6 bands, 528 irreducible k-points): 14 s on 4 vCPUs (AMD EPYC).", "Together these used 7.3 vCPU-minutes."]}}